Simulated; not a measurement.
{"series": "GaN with 4 X on cation sites and 4 Si on cation sites, in a cell of 48 formula units, as a film at +2% strain", "what_changes": "the element X", "about": "These values are gathered from the members' own records, and the series may have further members that aren't given here. A pair of members is compared in the methods that have both. The methods disagree on it if two put it in opposite orders, each by more than any stated margin, and it's otherwise too close to tell if one is within that margin. Signs are counted likewise. A percentage is null where the mean size is within the margin. Agreement between methods doesn't show that they're right.", "quantities": [{"quantity": "the wurtzite phase's gap, in eV", "methods_and_checks": ["DFT, from structures that the learned potential PET-MAD proposed. Each semilocal functional has its own relaxations, and any other method is a single point on those of r²SCAN+rVV10. A film is a bulk cell, strained from its own composition's stress-free wurtzite phase. The gap counts a defect's level. The nearest checks against measurements follow. The HSE06 gap, against AlScN, AlBN, AlYN and ZnMgO films: 12% off on 13 values (mark 10%); the changes are 39% off; 7 of 8 go the right way. This missed our marks."], "members": [{"member": "Mg", "r²SCAN+rVV10": 2.14, "r²SCAN": 2.14, "PBEsol": 1.66, "LDA": 1.88, "HSE06": 3.01}, {"member": "Ca", "r²SCAN+rVV10": 1.88, "r²SCAN": 1.87, "PBEsol": 1.43, "LDA": 1.65, "HSE06": 2.79}, {"member": "Zn", "r²SCAN+rVV10": 1.9, "r²SCAN": 1.9, "PBEsol": 1.45, "LDA": 1.67, "HSE06": 2.81}], "agreement": {"margin": 0.03, "all methods": {"on_each_member's_sign": {"agree": 3, "disagree": 0}, "on_each_pair's_order": {"agree": 2, "disagree": 0, "too_close_to_tell": 1}}, "r²SCAN against r²SCAN+rVV10": {"on_each_member's_sign": {"agree": 3, "disagree": 0}, "on_each_pair's_order": {"agree": 2, "disagree": 0, "too_close_to_tell": 1}, "mean_difference": -0.00333, "mean_absolute_difference_as_percent_of_the_mean_size": 0.2, "mean_absolute_difference_in_changes_between_members_as_percent_of_their_mean_size": 3.8}, "PBEsol against r²SCAN+rVV10": {"on_each_member's_sign": {"agree": 3, "disagree": 0}, "on_each_pair's_order": {"agree": 2, "disagree": 0, "too_close_to_tell": 1}, "mean_difference": -0.46, "mean_absolute_difference_as_percent_of_the_mean_size": 23.3, "mean_absolute_difference_in_changes_between_members_as_percent_of_their_mean_size": 11.5}, "LDA against r²SCAN+rVV10": {"on_each_member's_sign": {"agree": 3, "disagree": 0}, "on_each_pair's_order": {"agree": 2, "disagree": 0, "too_close_to_tell": 1}, "mean_difference": -0.24, "mean_absolute_difference_as_percent_of_the_mean_size": 12.2, "mean_absolute_difference_in_changes_between_members_as_percent_of_their_mean_size": 11.5}, "HSE06 against r²SCAN+rVV10": {"on_each_member's_sign": {"agree": 3, "disagree": 0}, "on_each_pair's_order": {"agree": 2, "disagree": 0, "too_close_to_tell": 1}, "mean_difference": 0.897, "mean_absolute_difference_as_percent_of_the_mean_size": 45.4, "mean_absolute_difference_in_changes_between_members_as_percent_of_their_mean_size": 15.4}}}, {"quantity": "the barrier to uniform reversal by the layered hexagonal structure, in meV per formula unit", "methods_and_checks": ["DFT, from structures that the learned potential PET-MAD proposed. Each semilocal functional has its own relaxations, and any other method is a single point on those of r²SCAN+rVV10. A film is a bulk cell, strained from its own composition's stress-free wurtzite phase. A barrier is its top over the starting state, so it leaves out the larger climb from any lower structure on the way. Barriers have no measured values. The nearest checks against measurements follow, for r²SCAN+rVV10. The steepest slope of a uniform reversal's energy against its polarisation, in stress-free cells, against alloy films' coercive fields: 4.0 times as large on 9 values (mark 50%). This missed our marks. In clamped AlScN it's 6 times. Films switch by nuclei and moving walls. That slope's relative changes, against those of coercive fields: the changes are 39% off; 12 of 14 go the right way. This met our marks."], "members": [{"member": "Mg", "r²SCAN+rVV10": 444.7, "r²SCAN": 446.8, "PBEsol": 420.1, "LDA": 435.9, "HSE06": 452.9}, {"member": "Ca", "r²SCAN+rVV10": 447.2, "r²SCAN": 449.2, "PBEsol": 417.8, "LDA": 432.1, "HSE06": 458.6}, {"member": "Zn", "r²SCAN+rVV10": 460.0, "r²SCAN": 461.5, "PBEsol": 433.1, "LDA": 451.1, "HSE06": 468.8}], "agreement": {"margin": 2.0, "all methods": {"on_each_member's_sign": {"agree": 3, "disagree": 0}, "on_each_pair's_order": {"agree": 2, "disagree": 1}}, "r²SCAN against r²SCAN+rVV10": {"on_each_member's_sign": {"agree": 3, "disagree": 0}, "on_each_pair's_order": {"agree": 3, "disagree": 0}, "mean_difference": 1.87, "mean_absolute_difference_as_percent_of_the_mean_size": 0.4, "mean_absolute_difference_in_changes_between_members_as_percent_of_their_mean_size": 3.9}, "PBEsol against r²SCAN+rVV10": {"on_each_member's_sign": {"agree": 3, "disagree": 0}, "on_each_pair's_order": {"agree": 2, "disagree": 1}, "mean_difference": -27.0, "mean_absolute_difference_as_percent_of_the_mean_size": 6.0, "mean_absolute_difference_in_changes_between_members_as_percent_of_their_mean_size": 31.4}, "LDA against r²SCAN+rVV10": {"on_each_member's_sign": {"agree": 3, "disagree": 0}, "on_each_pair's_order": {"agree": 2, "disagree": 1}, "mean_difference": -10.9, "mean_absolute_difference_as_percent_of_the_mean_size": 2.4, "mean_absolute_difference_in_changes_between_members_as_percent_of_their_mean_size": 41.2}, "HSE06 against r²SCAN+rVV10": {"on_each_member's_sign": {"agree": 3, "disagree": 0}, "on_each_pair's_order": {"agree": 3, "disagree": 0}, "mean_difference": 9.47, "mean_absolute_difference_as_percent_of_the_mean_size": 2.1, "mean_absolute_difference_in_changes_between_members_as_percent_of_their_mean_size": 20.9}}}, {"quantity": "the barrier on the lowest free path found, in meV per formula unit", "methods_and_checks": ["DFT, from structures that the learned potential PET-MAD proposed. Each semilocal functional has its own relaxations, and any other method is a single point on those of r²SCAN+rVV10. A film is a bulk cell, strained from its own composition's stress-free wurtzite phase. A barrier is its top over the starting state, so it leaves out the larger climb from any lower structure on the way. On a free path the rows of atoms needn't reverse in step, so its barrier depends on the cell's size. The main method is r²SCAN+rVV10. The other methods have only the saddle that is highest in the main one. Barriers have no measured values. The nearest checks against measurements follow, for r²SCAN+rVV10. The steepest slope of a uniform reversal's energy against its polarisation, in stress-free cells, against alloy films' coercive fields: 4.0 times as large on 9 values (mark 50%). This missed our marks. In clamped AlScN it's 6 times. Films switch by nuclei and moving walls. That slope's relative changes, against those of coercive fields: the changes are 39% off; 12 of 14 go the right way. This met our marks."], "members": [{"member": "Mg", "r²SCAN+rVV10": 97.6, "r²SCAN": 92.8, "PBEsol": 91.7, "LDA": 97.5, "HSE06": 91.1}, {"member": "Ca", "r²SCAN+rVV10": 88.4, "r²SCAN": 84.2, "PBEsol": 81.6, "LDA": 86.6, "HSE06": 82.7}, {"member": "Zn", "r²SCAN+rVV10": 99.6, "r²SCAN": 94.4, "PBEsol": 93.4, "LDA": 100.0, "HSE06": 92.5}], "agreement": {"margin": 2.0, "all methods": {"on_each_member's_sign": {"agree": 3, "disagree": 0}, "on_each_pair's_order": {"agree": 2, "disagree": 0, "too_close_to_tell": 1}}, "r²SCAN against r²SCAN+rVV10": {"on_each_member's_sign": {"agree": 3, "disagree": 0}, "on_each_pair's_order": {"agree": 2, "disagree": 0, "too_close_to_tell": 1}, "mean_difference": -4.73, "mean_absolute_difference_as_percent_of_the_mean_size": 5.0, "mean_absolute_difference_in_changes_between_members_as_percent_of_their_mean_size": 8.9}, "PBEsol against r²SCAN+rVV10": {"on_each_member's_sign": {"agree": 3, "disagree": 0}, "on_each_pair's_order": {"agree": 2, "disagree": 0, "too_close_to_tell": 1}, "mean_difference": -6.3, "mean_absolute_difference_as_percent_of_the_mean_size": 6.6, "mean_absolute_difference_in_changes_between_members_as_percent_of_their_mean_size": 8.0}, "LDA against r²SCAN+rVV10": {"on_each_member's_sign": {"agree": 3, "disagree": 0}, "on_each_pair's_order": {"agree": 2, "disagree": 0, "too_close_to_tell": 1}, "mean_difference": -0.5, "mean_absolute_difference_as_percent_of_the_mean_size": 0.8, "mean_absolute_difference_in_changes_between_members_as_percent_of_their_mean_size": 19.6}, "HSE06 against r²SCAN+rVV10": {"on_each_member's_sign": {"agree": 3, "disagree": 0}, "on_each_pair's_order": {"agree": 2, "disagree": 0, "too_close_to_tell": 1}, "mean_difference": -6.43, "mean_absolute_difference_as_percent_of_the_mean_size": 6.8, "mean_absolute_difference_in_changes_between_members_as_percent_of_their_mean_size": 12.5}}}, {"quantity": "the polarisation that reverses by the layered hexagonal structure, in μC/cm²", "methods_and_checks": ["DFT, from structures that the learned potential PET-MAD proposed. Each semilocal functional has its own relaxations, and any other method is a single point on those of r²SCAN+rVV10. A film is a bulk cell, strained from its own composition's stress-free wurtzite phase. The nearest checks against measurements follow, for r²SCAN+rVV10. The polarisation, against the remanent one of AlScN, AlBN, AlYN, AlGdN, GaScN and ZnMgO films: 7% off on 15 values (mark 10%); the changes are 37% off; 6 of 6 go the right way. This met our marks."], "members": [{"member": "Mg", "r²SCAN+rVV10": 127.3, "r²SCAN": 126.9, "PBEsol": 127.0, "LDA": 129.4}, {"member": "Ca", "r²SCAN+rVV10": 125.0, "r²SCAN": 124.6, "PBEsol": 124.6, "LDA": 126.9}, {"member": "Zn", "r²SCAN+rVV10": 128.2, "r²SCAN": 127.8, "PBEsol": 127.9, "LDA": 130.3}], "agreement": {"margin": 0.3, "all methods": {"on_each_member's_sign": {"agree": 3, "disagree": 0}, "on_each_pair's_order": {"agree": 3, "disagree": 0}}, "r²SCAN against r²SCAN+rVV10": {"on_each_member's_sign": {"agree": 3, "disagree": 0}, "on_each_pair's_order": {"agree": 3, "disagree": 0}, "mean_difference": -0.4, "mean_absolute_difference_as_percent_of_the_mean_size": 0.3, "mean_absolute_difference_in_changes_between_members_as_percent_of_their_mean_size": 0.0}, "PBEsol against r²SCAN+rVV10": {"on_each_member's_sign": {"agree": 3, "disagree": 0}, "on_each_pair's_order": {"agree": 3, "disagree": 0}, "mean_difference": -0.333, "mean_absolute_difference_as_percent_of_the_mean_size": 0.3, "mean_absolute_difference_in_changes_between_members_as_percent_of_their_mean_size": 3.1}, "LDA against r²SCAN+rVV10": {"on_each_member's_sign": {"agree": 3, "disagree": 0}, "on_each_pair's_order": {"agree": 3, "disagree": 0}, "mean_difference": 2.03, "mean_absolute_difference_as_percent_of_the_mean_size": 1.6, "mean_absolute_difference_in_changes_between_members_as_percent_of_their_mean_size": 6.3}}}]}